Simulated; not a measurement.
{"formula": "Sc3As2", "space_group": "Pnma", "property": "surface energy and work function", "of": {"face": "(1 0 0)", "termination": "Sc, with As at 0.39 Å and Sc at 1.00 Å beneath it as cut"}, "method": {"name": "r²SCAN on a slab", "program": "dft", "known_error": "In our r²SCAN tests on four faces of Fe and Ni, work functions were 0.25 to 1.0 eV too low, and Fe's mean surface energy matched measurement; other magnets' are untested."}, "notes": ["The slab was started in the crystal's magnetic order, and no other was tried at the face.", "The surface stress is rough: in our test on one face of a metal, it went from 0.8 to 1.9 N/m with the mesh and the thickness.", "The cut breaks 20.3 Sc–As (2.74 to 3.24 Å) and 20.3 Sc–Sc (3.15 to 3.49 Å) bonds per nm², for the two new faces together.", "The slab is bare and stoichiometric. A learned potential (PET-OMat) chose its cut and starting positions, from which r²SCAN relaxed it. A reconstruction may have been missed, and no other thickness was tried.", "The remaining notes are on the crystal's structure and ground state.", "A real form can lie above another if it is made at high pressure or temperature. DFT can also misrank two forms, as r²SCAN puts rutile above anatase, and hcp Co above bcc."], "caution": "The crystal's structure or ground state is in some doubt; see the notes after the results.", "values": {"surface_energy_J_per_m2": 1.1, "work_function_eV": 3.14, "tensile_surface_stress_averaged_over_directions_N_per_m": 0.6, "outer_atoms_move_out_from_slab_middle_A": {"Sc": -0.2}}, "structure": {"cell": {"a": 10.419, "b": 3.827, "c": 10.317}, "sites": [["Sc", "4c", 0.0474, 0.25, 0.1333], ["Sc", "4c", 0.2243, 0.25, 0.7972], ["Sc", "4c", 0.3715, 0.25, 0.0635], ["As", "4c", 0.3134, 0.25, 0.4962], ["As", "4c", 0.4864, 0.25, 0.8219]], "relaxed_in": "r²SCAN", "starting_structure": "a measured one from the Crystallography Open Database", "slab": {"atoms": 20, "thickness_A": 10.4, "surface_cell": {"a": 3.83, "b": 10.32, "gamma": 90.0}}}, "ground_state": {"method": "r²SCAN", "program": "dft", "energy_above_hull_meV_per_atom": 9, "magnetic_order": "ferromagnetic", "kind_of_order_is_decided_in_this_method": false}, "notes_on_the_results": {"notes": ["The remaining notes are on the crystal's structure and ground state.", "The crystal lies 9 meV per atom above another structure of this formula, one from the Materials Project in space group Pnma too but with its atoms arranged differently.", "The magnetic order is undecided, since the lowest states are too close to rank with confidence. DFT often gives a metal weak moments that the real one lacks, so this one's may not be real."]}, "run_times": {"this_property": ["The learned potential PET-OMat, first guess at the structure, which DFT may not use (20 atoms): 9 s on 4 vCPUs (AMD EPYC).", "The learned potential PET-OMat, screening and relaxations of candidate slabs, 5 runs: from 33 s (at most 96 atoms, 1 face) to 2.5 min (at most 96 atoms, 12 faces) on 16 vCPUs, summing to 6.6 min.", "r²SCAN relaxation in a fixed cell, 2 runs (spin-polarised, cell with vacuum): 75 s (20 atoms, 40 k-points, 4 steps) and 4.0 min (40 atoms, 30 k-points, 5 steps) on 16 vCPUs.", "r²SCAN single point, 3 runs (spin-polarised): from 83 s (20 atoms, 540 k-points) to 7.0 min (40 atoms, 60 k-points, cell with vacuum) on 16 vCPUs, summing to 12 min.", "r²SCAN single point, 2 runs (20 atoms, 630 k-points, spin-polarised): 4.0 to 8.6 min each on 4 vCPUs.", "r²SCAN single point (40 atoms, 90 k-points, spin-polarised, cell with vacuum): 2.1 min on 16 vCPUs (AMD EPYC).", "r²SCAN relaxation in a fixed cell (40 atoms, 40 k-points, spin-polarised, cell with vacuum, 5 steps): 2.3 min on 16 vCPUs (AMD EPYC).", "Together these used 8.4 vCPU-hours.", "These runs were for 3 cuts of its faces together."]}}